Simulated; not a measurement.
{"formula": "CsTlWCl6", "space_group": "P312", "property": "band gap", "method": {"name": "HSE06, without phonons or spin–orbit coupling", "program": "dft", "known_error": "In our one test on a magnet of a 4d or 5d metal HSE06's gap was about 2 eV wider than the measured one, and in 44 magnetic insulators of 3d metals it missed by 0.7 eV on average."}, "notes": ["Whether the gap is direct is judged in the zone of the magnetic cell, which is twice as large as the crystal's primitive cell and folds its bands.", "Spin–orbit coupling, which is left out, may narrow this gap.", "In our tests on 202 insulators with thallium, it took 0.15 eV off the gap in the median, and up to 1.0.", "An atomic sphere holds only a third to three quarters of a 4d or 5d ion's spin.", "The remaining notes are on the crystal's structure and ground state.", "The magnetic orders were compared without spin–orbit coupling, which is strong on W, and can change which is lowest.", "r²SCAN+U+rVV10 can choose the wrong magnetic order, or give one to a crystal that really has none."], "caution": "The crystal's structure or ground state is in some doubt; see the notes after the results.", "structure": {"cell": {"a": 7.571, "c": 6.443}, "sites": [["Cs", "1a", 0, 0, 0], ["Tl", "1d", "1/3", "2/3", 0.5], ["W", "1f", "2/3", "1/3", 0.5], ["Cl", "6l", 0.4115, 0.0728, 0.7168]], "relaxed_in": "r²SCAN+U+rVV10 (U = 3 eV on W)", "starting_structure": "a calculated one from the Alexandria database"}, "values": {"band_gap_eV": 1.29, "gap_type": "direct", "least_direct_gap_eV": 1.29, "band_gap_with_spin_orbit_eV": null, "sizes_of_the_largest_moments_within_atomic_spheres_μB": {"W": 1.23}}, "ground_state": {"method": "r²SCAN+U+rVV10", "program": "dft", "energy_above_hull_meV_per_atom": 116, "band_gap_eV": 1.43, "band_gap_with_spin_orbit_eV": 1.36, "magnetic_order": "antiferromagnetic", "kind_of_order_is_decided_in_this_method": false}, "notes_on_the_results": {"notes": ["HSE06 with spin–orbit coupling isn't set up here for magnets. The change that the coupling makes in r²SCAN+U+rVV10 would leave a gap of 1.21 eV, but what it does to this partly filled shell there needn't hold in HSE06.", "The remaining notes are on the crystal's structure and ground state.", "The magnetic order is undecided, since the lowest states are too close to rank with confidence.", "The gap depends on the order: in r²SCAN+U+rVV10 and on the same k-points, another state, with a net moment of 2.0 μB per formula unit, has a gap that is 0.15 eV narrower.", "The gap in r²SCAN+U+rVV10 may be too narrow, but a U on Mo or W can also open a gap in a crystal that is really a metal."]}, "run_times": {"this_property": ["HSE06 single point with band energies (18 atoms, 18 k-points, bands at 3 k-points, spin-polarised): 97 s on 16 vCPUs (Intel Xeon).", "HSE06 single point with band energies (18 atoms, 18 k-points, bands at 3 k-points, spin-polarised): 62 s on 32 vCPUs (AMD EPYC).", "PBEsol+U single point, 2 runs (18 atoms, 2×2×2 k-mesh, spin-polarised): 7 to 11 s each on 4 vCPUs.", "PBEsol+U search for the lowest filling of the orbitals (18 atoms, 2×2×2 k-mesh, spin-polarised, light settings): 80 s on 4 vCPUs (Intel Xeon).", "Together these used 65 vCPU-minutes."]}}